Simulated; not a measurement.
{"formula": "Pd5Ge", "space_group": "C2/m", "property": "optical response and colour of a metal", "method": {"name": "r²SCAN", "program": "dft", "known_error": "In our tests on 21 metals, its reflectance near 633 nm missed the measured one by 4 percentage points in the median, but by 19 to 28 in copper, TiN and AuAl₂, and in an earlier test by 38 in VN."}, "notes": ["The spectrum is that of independent particles, without local fields or spin–orbit coupling. The free electrons' damping isn't calculated, but taken as 0.1 eV. The transitions between bands are smeared by 0.1 eV, and their lifetimes, which would smooth peaks and dips, are left out.", "A reflectance is a flat surface's at normal incidence, and the colour is that of its mirror reflection in daylight. They and ε are means over polarisations. The film is free-standing and has that mean ε, and the sunlight is AM1.5G. The sphere is far smaller than the wavelength, and a value for a range is a mean over photon energy.", "The lowest plasmon is taken as the first energy at which ε₁ rises through zero with an ε₂ under 2, or under 5 if that zero is sharp."], "caution": "The crystal's structure or ground state is in some doubt; see the notes after the results.", "values": {"unscreened_plasma_energy_of_free_electrons_eV": 5.29, "least_unscreened_plasma_energy_over_polarisations_eV": 4.62, "polarisation_of_plasmon_and_onset": "in the direction in which the crystal conducts best", "lowest_plasmon_eV": null, "interband_onset_eV": null, "reflectance_percent": {"450 nm": 53, "550 nm": 57, "633 nm": 61, "650 nm": 62}, "permittivity_at_633_nm": {"ε1": -7.0, "ε2": 17}, "interband_ε2": {"0.5 eV": 68, "0.75 eV": 47, "1 eV": 37, "1.25 eV": 31, "1.5 eV": 23, "2 eV": 16, "3 eV": 11, "5 eV": 5.7}, "plasmonic_quality_−ε1/ε2_at_633_nm": 0.41, "colour_CIELAB": {"L*": 80, "a*": 1, "b*": 4, "C*": 5}, "sunlight_absorbed_by_an_opaque_piece_percent": 35, "daylight_through_a_10_nm_film_percent": 27, "width_of_hyperbolic_range_eV": 0.0, "absorption_of_a_small_sphere_in_water_um2_per_um3": {"400 to 700 nm": 19, "700 to 1350 nm": 4.6}, "mean_interband_ε2_from_800_to_2500_nm": 39}, "structure": {"cell": {"a": 9.028, "b": 4.262, "c": 5.405, "beta": 120.54}, "sites": [["Pd", "2a", 0, 0, 0], ["Pd", "4i", 0.309, 0, 0.6758], ["Pd", "4i", 0.3573, 0, 0.2086], ["Ge", "2c", 0, 0, 0.5]], "relaxed_in": "r²SCAN", "starting_structure": "a calculated one from the Alexandria database"}, "ground_state": {"method": "r²SCAN", "program": "dft", "energy_above_hull_meV_per_atom": 38, "magnetic_order": "none"}, "notes_on_the_results": {"notes": ["The free electrons' plasma energy is 5.29 eV (5.7 along b, 5.5 at 60° from c and 4.6 at 29° from a). The plasmon is given for light polarised in the direction in which the crystal conducts best. That polarisation's ε₁ first rises through zero at 5.36 eV, but with an ε₂ of 5.4 that is too damped to count as a plasmon. That polarisation has no plasmon up to 24 eV.", "For light polarised in the direction in which the crystal conducts best, the ε₂ of the transitions between bands is already over 1 at 0.3 eV, the lowest energy that is looked at, so no onset is given.", "At 633 nm, depending on the polarisation, the reflectance runs from 58 to 62%, a contrast of 4 points.", "The absorption of a small sphere of it in water has no strong, clear peak between 0.5 and 5 eV, but rises to 71 μm² per μm³ by 5 eV. The sphere's plasmon needs ε₁ near −3.5 and a small ε₂.", "From 4.95 eV to 5.48 eV, ε₁ is negative for one polarisation and positive for another, and that is the widest of several such stretches. But to count as hyperbolic it has to be larger in size than ε₂ in both, and no such range is 0.05 eV wide. Within that stretch it comes nearest at 5.12 eV, where ε is −0.55 + 6.1i nearly perpendicular to the bc plane and 0.24 + 6.0i at 9° from c.", "The remaining notes are on the crystal's structure and ground state.", "The crystal lies 38 meV per atom above another structure of this formula, one from the Materials Project in space group C2/m too but with its atoms arranged differently."]}, "run_times": {"this_property": ["r²SCAN single point with independent-particle optics (6 atoms, 700 k-points, 53 empty bands): 76 min on 4 vCPUs (AMD EPYC)."]}}